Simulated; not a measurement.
{"formula": "NiPS3", "space_group": "C2/m", "property": "vacancy", "of": {"defect": "S vacancy", "site": ["S", "8j", 0.2516, 0.3287, 0.2403], "charge": 0}, "method": {"name": "r²SCAN+rVV10 supercell, relaxed in a fixed cell", "program": "dft", "known_error": "In 25 pure metals the vacancy's energy was 0.3 eV from the measured one on average and up to 1.1 eV off, and five vacancies other than O's in compounds with a gap were 0.2 to 1.1 eV too low; no alloy or metallic compound was checked, and of magnetic compounds only two oxides, whose O vacancies were 0.3 and 0.9 eV too high."}, "notes": ["It is in an antiferromagnetic supercell of 60 atoms that repeats every 10.0 Å.", "In the compound the chemical potential of S is at most its element's, and wherever it is lower, the vacancy costs less by as much.", "Only the neutral defect was calculated, though in a crystal with a gap a charged one may cost less.", "An element's sites are numbered in the order in which the structure lists them.", "The remaining notes are on the crystal's structure and ground state.", "Without a U, the gap in r²SCAN+rVV10 of a compound with moments on an open d shell can be several times too narrow.", "r²SCAN+rVV10 can choose the wrong magnetic order, or give one to a crystal that really has none."], "structure": {"cell": {"a": 5.806, "b": 10.053, "c": 6.628, "beta": 106.88}, "sites": [["Ni", "4g", 0, 0.1666, 0], ["P", "4i", 0.4424, 0, 0.8295], ["S", "4i", 0.2384, 0, 0.241], ["S", "8j", 0.2516, 0.3287, 0.2403]], "relaxed_in": "r²SCAN+rVV10", "starting_structure": "a calculated one from the Materials Project"}, "values": {"formation_energy_with_its_atom_put_in_its_element_eV": 1.46, "the_same_with_no_atom_moved_eV": 1.96, "element_as": "orthorhombic S₈ (space group Fddd)", "change_of_net_moment_muB": 0.0}, "ground_state": {"method": "r²SCAN+rVV10", "program": "dft", "energy_above_hull_meV_per_atom": 0, "magnetic_order": "antiferromagnetic"}, "notes_on_the_results": {"notes": ["Of the sites that DFT relaxed, the cheapest is S2.", "Relaxing moves the nearest atoms: 1 P by 0.21 Å inwards; 1 Ni by 0.19 Å outwards.", "The crystal's gap in r²SCAN+rVV10 is 1.54 eV, and the vacancy leaves 1.0 empty states in it, about 0.9 eV above the valence band. Further empty levels lie down to about 0.3 eV under the conduction band, and its filled levels lie up to about 0.1 eV above the valence band, so any electrons that it frees lie there or lower.", "A learned potential (PET-OMat) gave DFT its first guesses, and found no other low minimum by pushing the atoms around this vacancy. Also relaxed: S1, 0.07 eV higher (its largest move is P's 0.31 Å)."]}, "run_times": {"this_property": ["The learned potential PET-OMat, relaxations of a supercell with a vacancy (59 atoms, 2 defect positions): 38 s on 16 vCPUs (Intel Xeon).", "r²SCAN+rVV10 relaxation in a fixed cell, 4 runs (6 k-points, spin-polarised): from 56 s (60 atoms, 5 steps) to 75 s (59 atoms, 6 steps) on 16 vCPUs (Intel Xeon), summing to 4.4 min.", "r²SCAN+rVV10 single point, 5 runs (spin-polarised): from 9 s (20 atoms, 48 k-points) to 75 s (59 atoms, 16 k-points) on 16 vCPUs (Intel Xeon), summing to 3.5 min.", "r²SCAN+rVV10 single point (20 atoms, 18 k-points, spin-polarised): 30 s on 4 vCPUs (Intel Xeon).", "Together these used 2.3 vCPU-hours.", "Its runs, timed or not, include those on the perfect crystal, but not any shared ones behind its element's energy."]}}